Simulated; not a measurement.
{"formula": "Li3AgSe2", "space_group": "Ibam", "property": "effective masses", "method": {"name": "r²SCAN without spin–orbit coupling or phonons, as the bare bands' conductivity masses, averaged over each edge's carriers at 300 K", "program": "The DFT code and BoltzTraP2 26.3.1", "known_error": "In our tests against HSE06 with spin–orbit coupling, r²SCAN's mean masses were 8% off for the electrons of 12 semiconductors and 13% off for the holes of nine, which were mostly too light."}, "notes": ["A carrier's mass is the harmonic mean over directions.", "The distance to the next band is the least at one k-point, among the states within 0.1 eV of the edge.", "Coordinates of k are in the reciprocal axes of the conventional cell.", "The remaining notes are on the crystal's structure and ground state.", "r²SCAN puts Cu's and Ag's filled d levels too high, so such a compound's gap is typically 0.6 to 1.1 eV too narrow, and can close."], "values": {"electron_mass_mₑ": 0.43, "electron_masses_by_direction_mₑ": {"along a": 0.38, "along c": 0.41, "along b": 0.52}, "electron_density_of_states_mass_mₑ": 0.77, "effective_density_of_conduction_states_at_300_K_per_cm3": 1.7e+19, "conduction_bottom_at": "near k = (0, 0.11, 0)", "distance_to_the_next_conduction_band_eV": 0.05, "hole_mass_mₑ": 0.72, "hole_masses_by_direction_mₑ": {"along c": 0.48, "along a": 0.93, "along b": 0.97}, "hole_density_of_states_mass_mₑ": 0.83, "effective_density_of_valence_states_at_300_K_per_cm3": 1.9e+19, "valence_top_at": "zone-boundary point k = (0, 1, 0)", "distance_to_the_next_valence_band_eV": 0.18}, "structure": {"cell": {"a": 6.165, "b": 12.195, "c": 6.303}, "sites": [["Li", "4a", 0, 0, 0.25], ["Li", "8g", 0, 0.2679, 0.25], ["Ag", "4d", 0.5, 0, 0], ["Se", "8j", 0.2107, 0.1397, 0]], "relaxed_in": "r²SCAN", "starting_structure": "a calculated one, made by putting other elements into a structure from the Materials Project or the Crystallography Open Database and relaxing it with the learned potential PET-OMat"}, "ground_state": {"method": "r²SCAN", "program": "dft", "energy_above_hull_meV_per_atom": 18, "magnetic_order": "none"}, "notes_on_the_results": {"notes": ["The conduction band comes within 0.02 eV of its bottom at the zone-boundary point k = (0, 1, 0) too."]}, "run_times": {"this_property": ["r²SCAN single point with band energies, 2 runs (12 atoms, 36 k-points): 10 s (bands at 1 k-point) and 19 s (bands at 48 k-points) on 4 vCPUs (Intel Xeon).", "r²SCAN single point with band energies, 5 runs (12 atoms, 36 k-points): from 5 s (bands at 167 k-points) to 14 s (bands at 320 k-points) on 16 vCPUs (Intel Xeon), summing to 41 s.", "BoltzTraP2, band interpolation and Boltzmann transport (12 atoms, 4 bands, 645 irreducible k-points): 20 s on 4 vCPUs (Intel Xeon).", "Together these used 14 vCPU-minutes."]}}